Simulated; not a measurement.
{"formula": "MnPtZn", "space_group": "P-62m", "property": "Bader charges", "method": {"name": "r²SCAN, with Bader's analysis of the density", "program": "our DFT code", "known_error": "In our tests on over 100 crystals, our DFT code's and VASP's mean charges of an element differed by 0.01 e in the median, and by about 0.3 e at most, in perchlorates, where our DFT code's match a calculation with all the electrons."}, "notes": ["Sites are numbered by element in the order of the structure's list, and are given only where an element's atoms differ by 0.05 e or more.", "A Bader charge is not an oxidation state: in a salt it's usually smaller, and in an alloy it also counts how the atoms share the space.", "Our own script averages the atoms' charges, and gives any maximum of the density on a bond between two like atoms of a non-metal or metalloid to those atoms.", "Electrons between the atoms, as in an electride, count as an atom's unless the density has a maximum there.", "The values leave out spin–orbit coupling.", "The remaining notes are on the crystal's structure and ground state.", "r²SCAN can give a metal moments that are too large, or that the real one lacks, and can choose the wrong order.", "r²SCAN's large moments on Mn made several metals' volumes over 5% too large in our tests."], "values": {"mean_charges_e": {"Mn": 0.86, "Pt": -1.18, "Zn": 0.32}, "charges_of_unlike_sites_e": {"Pt1": -1.09, "Pt2": -1.22}, "mean_basin_volumes_Å3": {"Mn": 11.4, "Pt": 20.5, "Zn": 12.4}}, "structure": {"cell": {"a": 7.387, "c": 2.811}, "sites": [["Mn", "3f", 0.3747, 0, 0], ["Pt", "1a", 0, 0, 0], ["Pt", "2d", "1/3", "2/3", 0.5], ["Zn", "3g", 0.7047, 0, 0.5]], "relaxed_in": "r²SCAN", "starting_structure": "a calculated one from the Alexandria database"}, "ground_state": {"method": "r²SCAN", "program": "our DFT code", "energy_above_hull_meV_per_atom": 29, "magnetic_order": "antiferromagnetic"}, "run_times": {"this_property": ["Our DFT code, r²SCAN single point with Bader charges (18 atoms, 441 k-points, spin-polarised): 1.8 min on 16 vCPUs (Intel Xeon)."]}}